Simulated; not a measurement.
{"formula": "ScCu8Zn4", "space_group": "I4/mmm", "property": "relaxed structure and formation energy", "method": {"name": "r²SCAN", "program": "dft", "known_error": "On alloys and other crystals with few anions or none in our tests, it missed measured formation enthalpies by 0.05 eV per atom and volumes by 1.5% on average. Its competing phases and elements may have used any of our builds. Put on one zero, their energies agreed within 0.13 meV per atom in nine of ten, but about one magnetic run in fifty ended in another state."}, "notes": ["A learned potential took the relaxation's first steps, and DFT finished it. No distortion of lower symmetry was looked for, except any that an order of spins or orbitals brings, so the crystal may be unstable against one.", "The hull is built from a list of measured and predicted phases of these elements, in the same method. Most of those were relaxed by a learned potential and then loosely by DFT, which in a few left the potential's cell as it was.", "In our tests the cohesive energies of 22 transition metals missed by 0.4 eV per atom on average, and a compound carries its elements' errors in proportion.", "The states at the Fermi level are averaged over about 0.1 eV.", "A label such as Cu1 counts that element's sites, in the structure's order.", "The formation energy is relative to hcp Sc (ferromagnetic in r²SCAN, unlike the real metal; the moments lower that metal by about 40 meV per Sc atom), fcc Cu and hcp Zn.", "Our list of phases has no other structure of this formula, so none was compared."], "values": {"formation_energy_eV_per_atom": -0.109, "energy_above_hull_meV_per_atom": 55, "cohesive_energy_eV_per_atom": 3.27, "band_gap_eV": 0.0, "states_at_fermi_level_per_eV_per_atom": 0.38, "unenhanced_sommerfeld_coefficient_mJ_per_K2_per_mol_of_atoms": 0.89, "density_g_per_cm3": 7.93, "volume_Å3_per_atom": 13.12, "magnetic_order": "none", "dimensions_of_bonding": 3, "is_polar": false, "nearest_neighbours_Å": {"Zn–Zn": 2.4, "Cu–Cu": 2.44, "Cu–Zn": 2.44, "Sc–Cu": 2.99}, "neighbours": {"Sc": "12 Cu (4 at 2.99 and 8 at 3.01 Å) and 8 Zn at 3.21 Å", "Cu1": "9 Cu at 2.44 to 2.96 Å, 4 Zn at 2.58 Å and 1 Sc at 2.99 Å", "Cu2": "4 Zn at 2.44 Å, 6 Cu (2 at 2.56, 2 at 2.68 and 2 at 2.69 Å) and 2 Sc at 3.01 Å [distorted icosahedron]", "Zn": "2 Zn at 2.40 Å, 8 Cu (4 at 2.44 and 4 at 2.58 Å) and 2 Sc at 3.21 Å [icosahedron]"}, "lowest_mixture_of_other_formulas": [{"formula": "Sc2Cu7Zn3", "space_group": "Cm", "share_of_atoms": 0.462, "formation_energy_eV_per_atom": -0.251, "structure_is_from": "our own calculations"}, {"formula": "Cu3Zn", "space_group": "Pm-3m", "share_of_atoms": 0.381, "formation_energy_eV_per_atom": -0.076, "structure_is_by_analogy": true}, {"formula": "Cu5Zn8", "space_group": "I-43m", "share_of_atoms": 0.158, "formation_energy_eV_per_atom": -0.126, "structure_is_from": "the Materials Project"}], "energy_above_that_mixture_meV_per_atom": 55}, "structure": {"cell": {"a": 8.429, "c": 4.802}, "sites": [["Sc", "2a", 0, 0, 0], ["Cu", "8i", 0.3551, 0, 0], ["Cu", "8j", 0.2849, 0.5, 0], ["Zn", "8f", 0.25, 0.25, 0.25]], "relaxed_in": "r²SCAN", "before_relaxation": {"source": "a calculated one from the Alexandria database", "space_group": "I4/mmm", "cell": {"a": 8.512, "c": 4.912}, "sites": [["Sc", "2a", 0, 0, 0], ["Cu", "8i", 0.3534, 0, 0], ["Cu", "8j", 0.2866, 0.5, 0], ["Zn", "8f", 0.25, 0.25, 0.25]]}}, "notes_on_the_results": {"notes": ["No lower state came from starting with parallel or opposed spins."]}, "run_times": {"relaxation_and_ground_state": ["The learned potential PET-MAD, first guess at the structure, which DFT may not use (13 atoms): 13 s on 4 vCPUs (AMD EPYC).", "r²SCAN single point, 7 runs (13 atoms): from 14 s (48 k-points, spin-polarised) to 31 s (500 k-points) on 4 vCPUs (Intel Xeon), summing to 2.5 min.", "r²SCAN single point, 3 runs (26 atoms, spin-polarised, light settings): from 12 s (90 k-points) to 57 s (128 k-points) on 16 vCPUs, summing to 89 s.", "r²SCAN relaxation (13 atoms, 256 k-points, 5 steps): 12 s on 16 vCPUs (Intel Xeon).", "r²SCAN single point with band energies (13 atoms, 256 k-points, bands at 140 k-points): 21 s on 16 vCPUs (Intel Xeon).", "Together these used 43 vCPU-minutes."]}}